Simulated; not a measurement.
{"formula": "V4W3Ru", "space_group": "Pmmm", "property": "optical response and colour of a metal", "method": {"name": "r²SCAN", "program": "dft", "known_error": "In our tests on 21 metals, its reflectance near 633 nm missed the measured one by 4 percentage points in the median, but by 19 to 28 in copper, TiN and AuAl₂, and in an earlier test by 38 in VN."}, "notes": ["The spectrum is that of independent particles, without local fields or spin–orbit coupling. The free electrons' damping isn't calculated, but taken as 0.1 eV. The transitions between bands are smeared by 0.1 eV, and their lifetimes, which would smooth peaks and dips, are left out.", "A reflectance is a flat surface's at normal incidence, and the colour is that of its mirror reflection in daylight. They and ε are means over polarisations. The film is free-standing and has that mean ε, and the sunlight is AM1.5G. The sphere is far smaller than the wavelength, and a value for a range is a mean over photon energy.", "The lowest plasmon is taken as the first energy at which ε₁ rises through zero with an ε₂ under 2, or under 5 if that zero is sharp. The strongest peak of energy loss can lie far higher. Over 8 eV ε₁ often grazes zero, so the plasmon can be many eV wide, and another zero could have counted. Its energy hasn't been tested against measurement."], "structure": {"cell": {"a": 3.043, "b": 4.315, "c": 8.614}, "sites": [["V", "1a", 0, 0, 0], ["V", "1c", 0, 0, 0.5], ["V", "2r", 0, 0.5, 0.2535], ["W", "1f", 0.5, 0.5, 0], ["W", "2s", 0.5, 0, 0.2527], ["Ru", "1h", 0.5, 0.5, 0.5]], "relaxed_in": "r²SCAN", "starting_structure": "a calculated one from the Alexandria database"}, "values": {"unscreened_plasma_energy_of_free_electrons_eV": 5.95, "least_unscreened_plasma_energy_over_polarisations_eV": 5.74, "polarisation_of_plasmon_and_onset": "none, as they are those of the mean ε", "lowest_plasmon_eV": 12.1, "interband_onset_eV": null, "reflectance_percent": {"450 nm": 55, "550 nm": 60, "633 nm": 63, "650 nm": 63}, "permittivity_at_633_nm": {"ε1": -3.3, "ε2": 32}, "interband_ε2": {"0.5 eV": 63, "0.75 eV": 44, "1 eV": 44, "1.25 eV": 42, "1.5 eV": 36, "2 eV": 31, "3 eV": 24, "5 eV": 17}, "plasmonic_quality_−ε1/ε2_at_633_nm": 0.1, "colour_CIELAB": {"L*": 82, "a*": 1, "b*": 4, "C*": 4}, "sunlight_absorbed_by_an_opaque_piece_percent": 35, "daylight_through_a_10_nm_film_percent": 15, "width_of_hyperbolic_range_eV": 0.0, "absorption_of_a_small_sphere_in_water_um2_per_um3": {"400 to 700 nm": 10, "700 to 1350 nm": 3.6}, "mean_interband_ε2_from_800_to_2500_nm": 44}, "ground_state": {"method": "r²SCAN", "program": "dft", "energy_above_hull_meV_per_atom": 21, "magnetic_order": "none"}, "notes_on_the_results": {"notes": ["The free electrons' plasma energy is 5.95 eV (6.2 along a, 5.9 along b and 5.7 along c). The mean ε₁ first rises through zero at 2.56 eV, but with an ε₂ of 24 that is too damped to count as a plasmon. The lowest zero that is sharp, or has little loss, is the plasmon at 12.10 eV.", "The mean ε₂ of the transitions between bands is already over 1 at 0.3 eV, the lowest energy that is looked at, so no onset is given. A clear window, in which it stays under 1 just above the plasmon, is looked for only where the plasmon lies under 5 eV.", "At 633 nm, depending on the polarisation, it reflects 65% along a, 61% along b and 62% along c, a contrast of 3 points by the unrounded values.", "The absorption of a small sphere of it in water has no strong, clear peak between 0.5 and 5 eV, but rises to 29 μm² per μm³ by 5 eV. The sphere's plasmon needs ε₁ near −3.5 and a small ε₂.", "From 2.38 eV to 3.58 eV, ε₁ is negative for one polarisation and positive for another, and that is the widest of several such stretches. But to count as hyperbolic it has to be larger in size than ε₂ in both, and no such range is 0.05 eV wide. Within that stretch it comes nearest at 2.99 eV, where ε is −2.3 + 24i along a, 1.4 + 24i along b and 2.2 + 23i along c."]}, "run_times": {"this_property": ["r²SCAN single point with independent-particle optics (8 atoms, 512 k-points, 132 bands, k·p interpolation between the k-points): 2.7 min on 4 vCPUs (AMD EPYC)."]}}